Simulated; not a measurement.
{"formula": "CsLiCeBr6", "space_group": "P-31c", "property": "band gap", "method": {"name": "HSE06, without phonons or spin–orbit coupling, but for the values that name the coupling", "program": "dft", "known_error": "In our three tests on gaps that end in an empty f level, HSE06 without spin–orbit coupling lay 0 to 1.1 eV above the measured optical gap."}, "notes": ["The change that spin–orbit coupling makes to the gap is from HSE06 made self-consistent with it.", "The remaining notes are on the crystal's structure and ground state.", "r²SCAN leaves the 4f electron of trivalent Ce at the Fermi level, which can make an insulator a metal. A partly filled 4f shell has several states in r²SCAN, and a calculation can end in one that is up to 0.1 eV per atom above the lowest."], "caution": "The crystal's structure or ground state is in some doubt; see the notes after the results.", "values": {"band_gap_eV": 2.68, "gap_type": "direct", "valence_top_at": "M", "conduction_bottom_at": "M", "least_direct_gap_eV": 2.68, "band_gap_with_spin_orbit_eV": 2.47, "gap_type_with_spin_orbit": "indirect, but nearly direct", "valence_top_with_spin_orbit_at": "Γ", "least_direct_gap_with_spin_orbit_eV": 2.48}, "structure": {"cell": {"a": 7.051, "c": 16.289}, "sites": [["Cs", "2b", 0, 0, 0], ["Li", "2c", "1/3", "2/3", 0.25], ["Ce", "2d", "2/3", "1/3", 0.25], ["Br", "12i", 0.0054, 0.3666, 0.1519]], "relaxed_in": "r²SCAN+rVV10", "starting_structure": "a calculated one from the Alexandria database"}, "ground_state": {"method": "r²SCAN+rVV10", "program": "dft", "energy_above_hull_meV_per_atom": 52, "band_gap_eV": 1.5, "magnetic_order": "none"}, "notes_on_the_results": {"notes": ["The remaining notes are on the crystal's structure and ground state.", "Its Ce comes out tetravalent, with no moment, which is doubtful in a compound without N, O, F or Cl: in our tests Ce was trivalent in all 30 such compounds that had a gap and a measured structure, though most of their formulas ask for that. So the real crystal, if it exists, may have moments on Ce, and then a narrower gap or none, whatever the method's usual error."]}, "run_times": {"this_property": ["HSE06 single point with band energies (18 atoms, 32 k-points, bands at 1 k-point): 2.0 min on 32 vCPUs (Intel Xeon).", "HSE06 single point with band energies (18 atoms, 9 k-points, bands at 4 k-points): 2.0 min on 16 vCPUs (Intel Xeon).", "r²SCAN+SOC single point with band energies (18 atoms, 12 k-points, with a search for the band edges over many further k-points): 16 s on 16 vCPUs (Intel Xeon).", "HSE06+SOC single point with band energies (18 atoms, 9 k-points, bands at 1 k-point): 6.2 min on 32 vCPUs (Intel Xeon).", "r²SCAN single point, 2 runs (18 atoms): 12 s (32 k-points) and 16 s (75 k-points) on 4 vCPUs (AMD EPYC).", "r²SCAN single point with band energies (18 atoms, 32 k-points, bands at 29 k-points): 31 s on 16 vCPUs (Intel Xeon).", "r²SCAN single point with band energies (18 atoms, 32 k-points, bands at 9 k-points): 20 s on 4 vCPUs (Intel Xeon).", "Together these used 5.1 vCPU-hours."]}}